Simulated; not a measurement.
{"formula": "Ba2NiTeO6", "space_group": "R-3m", "property": "a calculation that gave no result", "of": {"calculation": "the vibrations' shifts with pressure"}, "method": {"name": "the vibrations' shifts with pressure, for the crystal as relaxed in r²SCAN+U (U = 2.4 eV on Ni)", "program": "dft"}, "notes": ["The remaining notes are on the crystal's structure and ground state.", "In our tests on oxides of divalent Mn or Ni, the gap in r²SCAN with a U was mostly too narrow, by up to 1.8 eV.", "r²SCAN+U can choose the wrong magnetic order, or give one to a crystal that really has none."], "structure": {"cell": {"a": 5.815, "c": 28.67}, "sites": [["Ba", "6c", 0, 0, 0.126], ["Ba", "6c", 0, 0, 0.2841], ["Ni", "6c", 0, 0, 0.4062], ["Te", "3a", 0, 0, 0], ["Te", "3b", 0, 0, 0.5], ["O", "18h", 0.1524, 0.8476, 0.4591], ["O", "18h", 0.1557, 0.8443, 0.0391]], "relaxed_in": "r²SCAN+U (U = 2.4 eV on Ni)", "starting_structure": "a measured one from the Crystallography Open Database"}, "ground_state": {"method": "r²SCAN+U", "program": "dft", "energy_above_hull_meV_per_atom": 0, "magnetic_order": "antiferromagnetic"}, "notes_on_the_results": {"notes": ["No shifts with pressure are given, since the atoms move on by up to 0.09 Å once they are relaxed more tightly, even with no strain."]}, "run_times": {"this_calculation": ["r²SCAN+U relaxation in a fixed cell, 9 runs (40 atoms, 80 k-points, spin-polarised): from 65 s (4 steps) to 2.3 min (8 steps) on 16 vCPUs (AMD EPYC), summing to 16 min."]}}